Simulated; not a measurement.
{"formula": "K2AcIO6", "space_group": "Fm-3m", "property": "effective masses", "method": {"name": "r²SCAN without spin–orbit coupling or phonons, as the bare bands' conductivity masses, averaged over each edge's carriers at 300 K", "program": "The DFT code and BoltzTraP2 26.3.1", "known_error": "In our tests against HSE06 with spin–orbit coupling, r²SCAN's mean masses were 8% off for the electrons of 12 semiconductors and 13% off for the holes of nine, which were mostly too light."}, "notes": ["The distance to the next band is the least at one k-point, among the states within 0.1 eV of the edge.", "The remaining notes are on the crystal's structure and ground state.", "The gap in r²SCAN is typically 20 to 30% too narrow, by our tests."], "structure": {"cell": {"a": 8.64}, "sites": [["K", "8c", 0.25, 0.25, 0.25], ["Ac", "4a", 0, 0, 0], ["I", "4b", 0.5, 0.5, 0.5], ["O", "24e", 0.2819, 0, 0]], "relaxed_in": "r²SCAN", "starting_structure": "a calculated one from the Alexandria database"}, "values": {"electron_mass_mₑ": 0.54, "electron_density_of_states_mass_mₑ": 1.1, "effective_density_of_conduction_states_at_300_K_per_cm3": 2.9e+19, "conduction_bottom_at": "X", "distance_to_the_next_conduction_band_eV": 2.97, "hole_mass_mₑ": 3.0, "hole_density_of_states_mass_mₑ": 12, "effective_density_of_valence_states_at_300_K_per_cm3": 1e+21, "valence_top_at": "Γ", "distance_to_the_next_valence_band_eV": 0.0}, "ground_state": {"method": "r²SCAN", "program": "dft", "energy_above_hull_meV_per_atom": 0, "magnetic_order": "none"}, "notes_on_the_results": {"notes": ["Three bands meet at the valence top, to within 5 meV."]}, "run_times": {"this_property": ["r²SCAN single point with band energies, 4 runs (10 atoms, 4×4×4 k-mesh): from 4 s (bands at 1 k-point) to 19 s (bands at 112 k-points) on 4 vCPUs (AMD EPYC), summing to 37 s.", "r²SCAN single point with band energies, 3 runs (10 atoms, 4×4×4 k-mesh): from 7 s (bands at 178 k-points) to 11 s (bands at 320 k-points) on 16 vCPUs (AMD EPYC), summing to 28 s.", "BoltzTraP2, band interpolation and Boltzmann transport (10 atoms, 4 bands, 289 irreducible k-points): 12 s on 4 vCPUs (Intel Xeon).", "Together these used 11 vCPU-minutes."]}}